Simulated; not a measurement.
{"formula": "InGa2CrS6", "space_group": "C2/c", "property": "lattice thermal conductivity", "of": {"temperature_K": 600}, "method": {"name": "the phonons' Boltzmann equation with three-phonon, four-phonon and isotope scattering but none by spins, and wave-like tunnelling between branches, on forces from r²SCAN", "program": "The DFT code, phono3py 4.13 and FourPhonon 1.3, with our own scripts for the force constants", "known_error": "In our tests near 300 K, some in PBEsol, crystals that were too anharmonic for this method or had imaginary modes came out at 0.3 to 4 times the measured value."}, "notes": ["The crystal is taken as perfectly ordered, and any mixing of its elements on one kind of site, as in a solid solution, would usually lower the conductivity, and greatly if their masses differ widely.", "An element's sites are numbered in the order in which the structure lists them.", "Wavevectors q are in the reciprocal axes of the conventional cell.", "The remaining notes are on the crystal's structure and ground state.", "r²SCAN can choose the wrong magnetic order, or give one to a crystal that really has none."], "caution": "Some of these results are doubtful; see the notes after them.", "values": {"conductivity_W_per_m_K": null}, "structure": {"cell": {"a": 11.912, "b": 10.943, "c": 6.369, "beta": 101.62}, "sites": [["In", "4e", 0, 0.2309, 0.25], ["Ga", "8f", 0.191, 0.0947, 0.8001], ["Cr", "4e", 0, 0.5887, 0.25], ["S", "8f", 0.1086, 0.4201, 0.1161], ["S", "8f", 0.1262, 0.2677, 0.6232], ["S", "8f", 0.132, 0.0765, 0.1128]], "relaxed_in": "r²SCAN", "starting_structure": "a calculated one from the Alexandria database"}, "ground_state": {"method": "r²SCAN", "program": "dft", "energy_above_hull_meV_per_atom": 48, "magnetic_order": "antiferromagnetic"}, "notes_on_the_results": {"notes": ["The conductivity isn't settled, since at 600 K the calculated widths of its phonons are on average 9.8% of their frequencies, and we trust this perturbation theory only up to 8%. Without four-phonon scattering, whose calculated rates are unsure once they are so high, the mean width would be 4.7%. The fitted force constants give no imaginary phonon.", "The solution itself came to 1.06 W/(m K), as a mean over directions. That and the figures below may be far off, and count as no values. In our tests, crystals that were too anharmonic mostly came out at 0.4 to 0.9 times their measured conductivities, but CuI at 4 times. The force constants were fitted to the forces in 36 randomly displaced supercells, with Born charges found by perturbation theory with PBEsol+U, on the crystal as relaxed in that, with a U of 2.8 eV on Cr.", "By direction, the solution came to 1.02 W/(m K) along a, 0.92 along b and 1.24 along c.", "The forces are those of the antiferromagnetic state that was calculated, at 0 K. Its spins then have less symmetry than the crystal, so the fit averages the force constants over their domains, and misses the harmonic forces by 0.5%. Heat that the spins carry is left out, and so is their scattering of phonons. That scattering would lower the lattice's part, above all where the spins are disordered. In our test at 300 K, MnF₂, MnO and MnTe, and NiO and Fe₂O₃ with a U, came out at 0.7 to 1.4 times their measured conductivities, but Cr₂O₃ at 3.4 times.", "The heat capacity is 1.98 MJ/(m³ K). In displacements as large as classical thermal motion's, the cubic forces are 25% of the harmonic ones. The strongest bonds set that figure, which says little of a loosely held atom. Over all the modes, most of which carry little heat, the phonons' widths are on average 9.8% of their frequencies, and would be 4.7% without four-phonon scattering. Four-phonon collisions make 29% of the scattering of those that carry the heat.", "Half of the heat is carried by phonons below 32 cm⁻¹, and nine tenths below 139, in a spectrum that reaches 410. Half is carried by free paths of over 44 nm, in modes that hold 0.16% of the heat capacity. Half is carried by phonons that are faster than 3.0 km/s, and half by those that live longer than 13 ps. These medians follow whichever modes still carry the heat, so more scattering can raise them.", "By frequency, in steps of 25 cm⁻¹ from zero, the shares of the heat are 29, 45, 6, 6, 3, 2, 2, 1 and 1%, with 5% above 225. By branch, counted from the lowest at each wavevector, the first 6 carry 21, 38, 18, 2, 1 and 1%, and the other 54 together 19%.", "These are the 8 modes with the largest shares of the heat on this mesh of 350 wavevectors, each with its number of equivalent wavevectors, its frequency, speed and lifetime, and their joint share: branch 2 at q = (0, 1/5, 0), ×2, 21 cm⁻¹, 3.5 km/s, 44 ps, 7.0%; branch 3 at q = (1/5, 0, 0), ×2, 31 cm⁻¹, 5.3 km/s, 19 ps, 6.3%; branch 2 at q = (0, 0, 1/7), ×2, 25 cm⁻¹, 3.3 km/s, 31 ps, 5.6%; branch 2 at q = (1/5, 1/5, 0), ×4, 25 cm⁻¹, 3.0 km/s, 27 ps, 5.6%; branch 3 at q = (0, 0, 1/7), ×2, 43 cm⁻¹, 5.5 km/s, 9.8 ps, 4.9%; branch 2 at q = (0, 1/5, 1/7), ×4, 32 cm⁻¹, 3.2 km/s, 15 ps, 4.0%; branch 1 at q = (1/5, 0, 0), ×2, 16 cm⁻¹, 3.0 km/s, 34 ps, 3.6%; branch 2 at q = (1/5, 1/5, −1/7), ×4, 33 cm⁻¹, 3.0 km/s, 15 ps, 3.3%. The modes nearest Γ also stand for the longer waves that the mesh misses, so their shares, and those of the lowest frequencies, depend on the mesh. The four-phonon rates are sampled at random, so the lifetime and share of a mode that is scattered mostly that way can be far off.", "It would be 61% higher without four-phonon scattering, the same with one isotope of each element, and the same by relaxation times. The rise without four-phonon scattering is more than those collisions' share suggests, partly since it rests on modes with little other scattering, which are sampled coarsely. Tunnelling between modes gives 29% of it, or 0.31 W/(m K), which is left out of the shares of the heat above. Our own correction for the longest sound waves, which phono3py's mesh samples poorly, gives 16% of the conductivity. In grains of 100 nm, whose walls scatter every phonon, it is 0.83 W/(m K), or 78% as much. That includes 0.31 W/(m K) of tunnelling, which was calculated again with the walls' scattering added to the modes' widths. Of the heat in those grains, tunnelling aside, half is carried below 41 cm⁻¹ and nine tenths below 173, and the lowest three branches carry 67%. With tunnelling, the conductivity within such a grain is 0.78 W/(m K) along a, 0.71 along b and 0.99 along c. Tunnelling isn't calculated again for the mean values without four-phonon scattering and with one isotope of each element, but is held at 0.31 W/(m K).", "By the fitted force constants, the lowest optical mode at Γ is 59 cm⁻¹, with 56% of its kinetic energy on In, 24% on Ga and 20% on S (10% on S3); and the lowest mode of the waves that double the cell, at the zone-boundary point q = (1, 0, 0), is 36 cm⁻¹, with 70% of its kinetic energy on S (56% on S3 and 14% on S2) and 26% on In. Under 40 cm⁻¹ the fit can be off by tens of cm⁻¹, and can hide a weak instability. A mode can be low because its atoms are heavy, so these shares needn't show which atom is held most loosely.", "At 600 K its phonons are strongly damped. Heat then also shifts their frequencies, which is left out, and can change the value by a third or more.", "A separate calculation of its harmonic spectrum, by frozen waves, found no imaginary mode at its own wavevectors.", "The remaining notes are on the crystal's structure and ground state.", "Without a U, the gap in r²SCAN of a compound with moments on an open d shell can be several times too narrow."]}, "run_times": {"this_property": ["Drawing of randomly displaced supercells: 3 s on 4 vCPUs (AMD EPYC).", "r²SCAN single point, 40 runs (spin-polarised): from 30 s (120 atoms, 2 k-points) to 4.5 min (200 atoms, 2×2×2 k-mesh) on 16 vCPUs (AMD EPYC), summing to 55 min.", "PBEsol+U single point, 3 runs (40 atoms, spin-polarised): from 10 s (12 k-points) to 43 s (64 k-points) on 16 vCPUs (AMD EPYC), summing to 86 s.", "PBEsol+U relaxation (40 atoms, 30 k-points, spin-polarised, 7 steps): 44 s on 16 vCPUs (AMD EPYC).", "PBEsol+U single point with band energies, 4 runs (40 atoms, 48 k-points, spin-polarised): from 37 s (bands at 15 k-points) to 2.5 min (bands at 139 k-points) on 16 vCPUs (AMD EPYC), summing to 5.3 min.", "PBEsol+U DFPT permittivity and Born charges with their ground state (40 atoms, 32 k-points, further k-points of its own for the field's response, spin-polarised): 5.4 min on 16 vCPUs (AMD EPYC).", "phono3py and FourPhonon, phonon Boltzmann transport with three-phonon scattering and randomly sampled four-phonon processes, after a fit of force constants to given forces (20 atoms, 350 three-phonon q-points): 5.3 min on 16 vCPUs (AMD EPYC).", "Together these used 19 vCPU-hours."]}}